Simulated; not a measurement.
{"material": "P6/mmm NbAu₂(10-10) on P2₁/m Pt₆Si₅(001)", "family": "joints between two conductors", "design": {"substrate": "Pt6Si5", "film": "NbAu2", "fit": 1}, "method": "One abrupt interface between two stoichiometric slabs in vacuum, at 0 K, with the film strained to the substrate. Indices are on the axes of each space group's standard setting. Each crystal was relaxed beforehand in r²SCAN+rVV10 in VASP. The learned potential PET-MAD ranked its faces and endings, and with D3 chose the arrangement, and but for magnetic metals and some other magnets set the film's thinning and inner displacements and each slab's far face, which DFT holds as they are. r²SCAN+rVV10 in our DFT code (PAW, 480 eV, dipole correction) relaxed up to 6 Å on each side of the interface, and the same atoms of each slab alone, for up to three pairs of endings. The values are those of the pair with the highest work of separation less the cost of its two cuts, which is the potential's less what the bare slabs gain in DFT.", "check_against_measurements": {"summary": "The works were compared with published values for 30 pairs. The 6 pairs of solid elements, whose values rest on estimated surface energies, were 0.27 J/m² off (root mean square), but the 24 of a metal on a carbide, nitride or boride, mostly measured as liquid drops and then raised by 28% (the median by which the solid metals' calculated surface energies exceed their liquids' measured surface tensions), were 1.3 J/m² too high on average, and their differences hardly beat predicting none (1.15 against 1.26 J/m²). The work functions of 41 faces, nearly all of elements, were 0.31 eV off, and 0.11 eV too low on average. Works between other compounds, and the distance, are unchecked. About a fifth of the library was added after this comparison: most of its magnets, ordered alloys and semimetals, every crystal of over 24 atoms, and those with Pr, Nd or a noble gas.", "properties": {"work of separation": {"bar": "missed, with an error in a change of 1.18 J/m², against a bar of 0.45 and 1.44 for predicting no change", "least_change_taken_as_resolved": "1.45 J/m²"}, "contact potential": {"bar": "missed, with an error in a change of 0.41 eV, against a bar of 0.30 and 0.82 for predicting no change", "least_change_taken_as_resolved": "0.45 eV"}}}, "warnings": ["Nothing tests how far the two crystals would react in time, or whether this interface could be grown. Other faces, endings or oxygen contents can give very different values."], "caution": "Some of these results are doubtful; see the notes after them.", "substrate": {"formula": "Pt6Si5", "space_group": "P2_1/m", "lattice_lengths_A": [6.174, 3.518, 15.455], "face": "(001)", "cells_in_the_ending": 1, "outer_planes_before_relaxing": "PtSi, Pt at 0.4 Å, Pt at 2.0 Å, PtSi at 2.3 Å", "on_the_relaxed_bare_face": "each element's outermost atom lies at a depth of 0.0 Å for Si and 0.1 Å for Pt", "bare_work_function_eV": 5.22}, "film": {"formula": "NbAu2", "space_group": "P6/mmm", "lattice_lengths_A": [4.65, 4.65, 2.733], "face": "(10-10)", "cells_in_the_ending": 1, "outer_planes_before_relaxing": "Nb, Au at 1.3 Å, Au at 2.7 Å", "on_the_relaxed_bare_face": "each element's outermost atom lies at a depth of 0.0 Å for Nb and 0.9 Å for Au", "note": "The lattice lengths are the unstrained crystal's, and the bare levels the strained film's.", "bare_work_function_eV": 4.12}, "fit": "7 cells of NbAu₂(10-10) on 4 of Pt₆Si₅(001), with [1-216] along [1-10], in 86.9 Å² and 151 atoms; the film is strained by −0.8% and −1.6% in the plane and +1.2% along its normal", "values": {"work_of_separation_J_per_m2": 4.05, "shortest_distance_across_A": 2.61, "contact_potential_eV": -1.09}, "standard_errors": {"work_of_separation_J_per_m2": 0.1, "contact_potential_eV": 0.01, "shortest_distance_across_A": 0.03}, "definitions": {"work_of_separation_J_per_m2": "The energy to part the interface into two relaxed slabs, with the film still strained.", "shortest_distance_across_A": "The shortest distance between an atom of the substrate and one of the film.", "contact_potential_eV": "The film's work function less the substrate's, on the bare faces that join.", "standard_errors": "Rough allowances for tied endings, a field in a slab, charge in r²SCAN's bands or a semimetal's gap on the k-mesh. They aren't statistical, and leave out the method's own error."}, "search": ["the learned potential PET-MAD, with D3's dispersion, relaxed 72 placings of 9 pairs of endings, and has a work of separation of 4.27 J/m² for this one", "Pt₆Si₅ ends, before relaxing and in one cell of its face, in PtSi, Pt at 0.4 Å, Pt at 2.0 Å, PtSi at 2.3 Å", "NbAu₂ ends, before relaxing and in one cell of its face, in Nb, Au at 1.3 Å, Au at 2.7 Å"], "other_endings": ["in the same DFT with Pt₆Si₅ ending in Pt, PtSi at 0.4 Å, Si at 1.7 Å, PtSi at 2.6 Å, which ranks 0.02 J/m² behind: contact potential −1.07 eV and work of separation 3.86 J/m², with a bare work function of 5.19 eV for Pt₆Si₅ and Nb–Pt nearest across (its joined cell's furthest atom, of Pt, moved 0.56 Å)", "in the same DFT with Pt₆Si₅ ending in Si, PtSi at 0.8 Å, Pt₂ at 2.5 Å, which ranks 0.17 J/m² behind: contact potential −0.97 eV and work of separation 3.83 J/m², with a bare work function of 5.09 eV for Pt₆Si₅ and Nb–Si nearest across (its joined cell's furthest atom, of Pt, moved 1.22 Å; less sure, for a rearranged joined cell and a rearranged bare slab)", "another pair of endings ties with the first, in this ranking or in the potential's alone, so its values could have come first"], "bonding": "shortest distance across 2.61 Å (Nb–Pt, the film's atom first); contacts within 1.17 times their covalent radii and 0.7 Å of both atoms' shortest: Nb–Pt 19.6 per nm² at 2.61–3.06 Å, Au–Si 1.2 per nm² at 2.64 Å, Nb–Si 8.1 per nm² at 2.65–3.06 Å, Au–Pt 5.8 per nm² at 2.73–3.07 Å", "structure": {"cell_A": [[3.518, 6.174, 0.0], [-10.554, 6.174, 0.0], [0.0, 0.0, 40.32]], "symbols": "Si Pt Si Pt Pt Si Si Pt Pt Si Si Pt Pt Si Pt Si Pt Si Pt Pt Si Pt Si Pt Si Pt Pt Si Si Pt Pt Si Si Pt Pt Si Pt Si Pt Si Pt Pt Si Pt Si Pt Si Pt Pt Si Si Pt Pt Si Si Pt Pt Si Pt Si Pt Si Pt Pt Si Pt Si Pt Si Pt Pt Si Si Pt Pt Si Si Pt Pt Si Pt Si Pt Si Pt Pt Si Pt Au Au Nb Au Au Nb Au Au Nb Au Au Nb Au Au Nb Au Au Nb Au Au Nb Au Au Nb Au Au Nb Au Au Nb Au Au Nb Au Au Nb Au Au Nb Au Au Nb Au Au Nb Au Au Nb Au Au Nb Au Au Nb Au Au Nb Au Au Nb Au Au Nb", "substrate_atoms": 88, "positions_from_the_learned_potential_A": [[-6.15, 9.43, 6.86], [-7.91, 4.92, 7.44], [-6.15, 6.89, 7.43], [-6.15, 9.5, 9.23], [-4.4, 7.1, 9.15], [-7.91, 4.8, 9.99], [-6.16, 7.82, 10.89], [-6.16, 10.18, 11.88], [-4.4, 6.44, 11.93], [-4.4, 8.77, 12.89], [-9.67, 5.67, 13.75], [-6.16, 9.46, 14.58], [-4.4, 7.13, 14.66], [-4.4, 9.69, 16.25], [-6.15, 11.57, 16.26], [-4.38, 6.95, 17.07], [-4.38, 8.88, 18.5], [-6.16, 10.49, 18.56], [-6.13, 6.59, 18.75], [-8.02, 5.05, 20.3], [-4.66, 7.12, 20.64], [-6.44, 9.02, 20.64], [-2.63, 9.43, 6.86], [-4.39, 4.92, 7.44], [-2.63, 6.89, 7.43], [-2.64, 9.5, 9.23], [-0.88, 7.1, 9.15], [-4.39, 4.8, 9.99], [-2.64, 7.82, 10.89], [-6.16, 4.01, 11.88], [-0.88, 6.44, 11.93], [-4.4, 2.6, 12.89], [-6.16, 5.67, 13.75], [-2.64, 9.46, 14.58], [-0.88, 7.13, 14.66], [-4.37, 3.55, 16.26], [-6.17, 5.4, 16.26], [-0.87, 6.92, 17.09], [-4.33, 2.66, 18.5], [-6.13, 4.23, 18.49], [-2.65, 6.57, 18.77], [-4.63, 4.67, 20.42], [-1.33, 7.57, 20.6], [-3.27, 9.0, 21.3], [0.88, 3.26, 6.86], [2.64, 4.92, 7.44], [-9.67, 6.89, 7.43], [0.88, 3.33, 9.23], [-7.92, 7.1, 9.15], [2.64, 4.8, 9.99], [0.88, 1.64, 10.89], [0.88, 4.01, 11.88], [-7.92, 6.44, 11.93], [-7.92, 8.77, 12.89], [0.88, 5.67, 13.75], [0.88, 3.28, 14.58], [-7.92, 7.13, 14.66], [-7.92, 9.69, 16.18], [0.88, 5.42, 16.25], [-7.93, 6.95, 17.07], [-7.91, 8.91, 18.36], [0.91, 4.29, 18.61], [-9.77, 6.65, 18.72], [2.14, 5.16, 21.33], [-7.78, 7.11, 21.36], [1.14, 2.54, 20.67], [-2.63, 3.26, 6.86], [-0.87, 4.92, 7.44], [0.88, 6.89, 7.43], [-2.64, 3.33, 9.23], [-0.88, 0.93, 9.15], [-0.88, 4.8, 9.99], [-2.64, 1.64, 10.89], [-2.64, 4.01, 11.88], [2.64, 6.44, 11.93], [-0.88, 2.6, 12.89], [-2.64, 5.67, 13.75], [-2.64, 3.28, 14.58], [-0.88, 0.95, 14.66], [-0.9, 3.64, 16.28], [-2.66, 5.43, 16.2], [-0.88, 0.87, 17.03], [-0.91, 2.8, 18.51], [-2.64, 4.27, 19.08], [1.05, 6.6, 18.78], [-0.71, 5.12, 20.41], [-0.93, 1.16, 20.55], [-2.34, 2.96, 21.25], [0.24, 2.52, 33.46], [-2.02, 2.08, 32.07], [-0.01, 3.84, 30.77], [-2.02, 2.08, 29.38], [-0.77, 7.81, 28.06], [-2.27, 3.38, 26.72], [0.29, 2.54, 25.38], [-2.02, 2.12, 24.01], [-0.02, 3.85, 22.76], [-5.29, 6.94, 33.46], [-7.55, 6.49, 32.07], [-5.54, 8.25, 30.77], [-7.55, 6.49, 29.38], [-9.81, 6.05, 28.06], [-7.8, 7.81, 26.69], [-5.29, 6.91, 25.41], [-7.6, 6.51, 23.88], [-5.46, 8.21, 22.94], [-9.82, 6.05, 33.46], [2.0, 5.61, 32.07], [0.49, 1.2, 30.77], [2.0, 5.61, 29.38], [-0.26, 5.17, 28.06], [1.75, 6.94, 26.67], [-9.77, 6.05, 25.4], [1.99, 5.59, 24.08], [0.32, 1.13, 22.88], [-4.79, 4.29, 33.46], [-3.53, 10.02, 32.07], [-5.03, 5.61, 30.77], [-3.53, 10.02, 29.38], [-5.79, 9.58, 28.06], [-7.29, 5.14, 26.67], [-4.7, 4.28, 25.36], [-3.53, 10.03, 23.97], [-5.16, 5.61, 22.84], [-5.8, 9.58, 33.46], [-8.06, 9.14, 32.07], [-6.04, 10.9, 30.77], [-8.05, 9.13, 29.38], [0.24, 2.52, 28.06], [2.24, 4.3, 26.71], [-5.83, 9.57, 25.38], [-8.06, 9.15, 23.83], [-6.0, 10.9, 22.64], [-0.77, 7.82, 33.46], [-3.03, 7.38, 32.07], [-4.53, 2.96, 30.77], [-3.03, 7.37, 29.38], [-5.29, 6.93, 28.06], [-3.29, 8.7, 26.68], [-0.79, 7.8, 25.38], [-2.99, 7.34, 23.85], [-4.55, 2.92, 22.79], [-0.27, 5.17, 33.46], [-2.53, 4.73, 32.07], [-0.51, 6.49, 30.77], [-2.53, 4.72, 29.38], [-4.79, 4.29, 28.06], [-2.78, 6.07, 26.67], [-0.37, 5.14, 25.36], [-2.53, 4.76, 23.66], [-0.28, 6.52, 22.77]], "relaxed_positions_A": [[-6.15, 9.43, 6.86], [-7.91, 4.92, 7.44], [-6.15, 6.89, 7.43], [-6.15, 9.5, 9.23], [-4.4, 7.1, 9.15], [-7.91, 4.8, 9.99], [-6.16, 7.82, 10.89], [-6.16, 10.18, 11.88], [-4.4, 6.44, 11.93], [-4.4, 8.77, 12.89], [-9.67, 5.67, 13.75], [-6.16, 9.46, 14.58], [-4.4, 7.13, 14.66], [-4.4, 9.69, 16.23], [-6.15, 11.59, 16.25], [-4.37, 6.97, 17.06], [-4.37, 8.9, 18.48], [-6.13, 10.51, 18.58], [-6.12, 6.62, 18.72], [-7.97, 5.05, 20.28], [-4.67, 7.02, 20.68], [-6.34, 8.85, 20.58], [-2.63, 9.43, 6.86], [-4.39, 4.92, 7.44], [-2.63, 6.89, 7.43], [-2.64, 9.5, 9.23], [-0.88, 7.1, 9.15], [-4.39, 4.8, 9.99], [-2.64, 7.82, 10.89], [-6.16, 4.01, 11.88], [-0.88, 6.44, 11.93], [-4.4, 2.6, 12.89], [-6.16, 5.67, 13.75], [-2.64, 9.46, 14.58], [-0.88, 7.13, 14.66], [-4.36, 3.54, 16.25], [-6.19, 5.42, 16.24], [-0.88, 6.92, 17.08], [-4.35, 2.64, 18.48], [-6.12, 4.25, 18.45], [-2.66, 6.58, 18.79], [-4.7, 4.62, 20.43], [-1.31, 7.58, 20.61], [-3.4, 8.94, 21.38], [0.88, 3.26, 6.86], [2.64, 4.92, 7.44], [-9.67, 6.89, 7.43], [0.88, 3.33, 9.23], [-7.92, 7.1, 9.15], [2.64, 4.8, 9.99], [0.88, 1.64, 10.89], [0.88, 4.01, 11.88], [-7.92, 6.44, 11.93], [-7.92, 8.77, 12.89], [0.88, 5.67, 13.75], [0.88, 3.28, 14.58], [-7.92, 7.13, 14.66], [-7.92, 9.73, 16.19], [0.87, 5.45, 16.25], [-7.92, 7.0, 17.07], [-7.9, 8.95, 18.39], [0.88, 4.28, 18.52], [-9.75, 6.68, 18.7], [2.04, 5.3, 21.36], [-7.93, 7.14, 21.34], [1.03, 2.59, 20.61], [-2.63, 3.26, 6.86], [-0.87, 4.92, 7.44], [0.88, 6.89, 7.43], [-2.64, 3.33, 9.23], [-0.88, 0.93, 9.15], [-0.88, 4.8, 9.99], [-2.64, 1.64, 10.89], [-2.64, 4.01, 11.88], [2.64, 6.44, 11.93], [-0.88, 2.6, 12.89], [-2.64, 5.67, 13.75], [-2.64, 3.28, 14.58], [-0.88, 0.95, 14.66], [-0.92, 3.64, 16.26], [-2.66, 5.46, 16.2], [-0.89, 0.88, 17.03], [-0.95, 2.8, 18.49], [-2.68, 4.28, 19.1], [1.09, 6.59, 18.82], [-0.69, 5.16, 20.42], [-1.06, 1.34, 20.61], [-2.38, 3.15, 21.38], [0.21, 2.47, 33.54], [-2.05, 2.03, 32.15], [-0.04, 3.79, 30.85], [-2.05, 2.02, 29.46], [-0.8, 7.76, 28.14], [-2.3, 3.35, 26.77], [0.22, 2.47, 25.45], [-2.05, 2.05, 24.02], [-0.0, 3.81, 22.77], [-5.32, 6.88, 33.54], [-7.58, 6.44, 32.15], [-5.57, 8.2, 30.85], [-7.58, 6.43, 29.46], [-9.84, 5.99, 28.14], [-7.84, 7.77, 26.76], [-5.35, 6.86, 25.47], [-7.62, 6.45, 23.87], [-5.57, 8.17, 22.98], [-9.85, 6.0, 33.54], [1.97, 5.56, 32.15], [0.47, 1.14, 30.85], [1.97, 5.55, 29.46], [-0.29, 5.11, 28.14], [1.71, 6.88, 26.72], [-9.8, 6.0, 25.45], [1.99, 5.53, 24.08], [0.33, 1.06, 22.87], [-4.82, 4.23, 33.54], [-3.56, 9.97, 32.15], [-5.06, 5.55, 30.85], [-3.56, 9.96, 29.46], [-5.82, 9.52, 28.14], [-7.33, 5.1, 26.71], [-4.79, 4.22, 25.45], [-3.58, 9.99, 24.0], [-5.11, 5.54, 22.9], [-5.82, 9.52, 33.54], [-8.08, 9.08, 32.15], [-6.07, 10.84, 30.85], [-8.08, 9.08, 29.46], [0.21, 2.47, 28.14], [2.22, 4.21, 26.75], [-5.82, 9.53, 25.46], [-8.08, 9.08, 24.0], [-6.05, 10.82, 22.59], [-0.8, 7.76, 33.54], [-3.06, 7.32, 32.15], [-4.56, 2.9, 30.85], [-3.06, 7.31, 29.46], [-5.32, 6.88, 28.14], [-3.31, 8.64, 26.75], [-0.81, 7.75, 25.45], [-3.05, 7.31, 23.96], [-4.62, 2.89, 22.85], [-0.3, 5.11, 33.54], [-2.56, 4.67, 32.15], [-0.54, 6.43, 30.85], [-2.55, 4.67, 29.46], [-4.82, 4.23, 28.14], [-2.8, 5.99, 26.71], [-0.33, 5.1, 25.43], [-2.55, 4.7, 23.87], [-0.37, 6.47, 22.82]], "largest_force_eV_per_A": 0.026}, "notes_on_the_results": {"warnings": ["The joined cell has rearranged, moving an atom of Pt in Pt₆Si₅ by 1.2 Å, and another search could end elsewhere.", "The crystals have begun to react or mix, and the values include that. These atoms have lost at least half of their shortest bonds to their own crystal, and are bonded to the other: 1 Pt of Pt₆Si₅ (from Si to Au)."]}, "run_times": ["structure search with the learned potential PET-MAD and D3 (151 atoms): 474 s on 16 vCPUs (AMD EPYC).", "r²SCAN+rVV10 relaxation of a slab in our DFT code, 7 runs (63 to 151 atoms): 144 to 1,147 s each on 16 vCPUs (AMD EPYC, Intel Xeon).", "r²SCAN+rVV10 single point of a slab in our DFT code, 3 runs (151 atoms): 223 to 302 s each on 60 vCPUs (AMD EPYC, Intel Xeon).", "r²SCAN+rVV10 single point of a slab in our DFT code, 4 runs (63 to 88 atoms): 142 to 456 s each on 16 vCPUs (Intel Xeon)."]}